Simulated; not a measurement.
{"reaction": "Y(dmamp)3 → Y(dmamp)2 + dmamp", "what": "Loss of dmamp from tris(1-dimethylamino-2-methyl-2-propoxo)yttrium as a radical, in the gas", "ligands": {"dmamp": "1-dimethylamino-2-methyl-2-propoxo"}, "about": "Each species is calculated as one uncharged molecule in vacuum, in its lowest form found, whatever its form in a real solid, liquid or vapour. Molecules are chosen to fill series, and some have never been made.", "series": ["Loss of dmamp from M(dmamp)3 as a radical, in the gas", "Loss of X from YX3 as a radical, in the gas"], "method": {"program": "The DFT code, in Gaussian basis sets, with all electrons and scalar relativity (X2C).", "structures": "Shapes, conformers and spins were searched with the learned potential OrbMol-v2. The lowest few of each spin were then relaxed in PBE0-D3(BJ), which also gave the harmonic vibrations. That used x2c-TZVPPall on C and H, and the energies' basis on other atoms.", "energies": "Single points on those structures, each with a search for lower electronic states, in x2c-TZVPPall (quadruple zeta from K on) with added diffuse functions, and with no counterpoise correction. Open shells are unrestricted, and so is a singlet where that lowers it. Each species has the spin that is lowest in ωB97M-V, which is the main method. ωB97M(2) is a double hybrid. Its second-order term can fail badly for a partly filled d shell, above all in the first row.", "thermal_terms": "An ideal gas at 1 bar, of rigid rotors with PBE0-D3(BJ)'s unscaled harmonic vibrations. The entropy of modes under about 100 cm⁻¹ is damped by Grimme's formula. Only one conformer counts, so entropies and free energies of floppy molecules are rough. All the methods share these terms, and the spin–orbit shift.", "charges_and_bond_orders": "Intrinsic charges and spin populations come from the DFT code's own form of intrinsic atomic orbitals, and bond orders are Wiberg–Mayer indices in similar orbitals.", "spin_orbit_coupling": "Its shift is that of self-consistent two-component PBE0, in a triple-zeta basis with spin–orbit core potentials on heavy atoms. A light degenerate radical has its first-order lowering instead, and a free F, Cl or Br atom has its hydride's shift plus that lowering (an atom's from the DFT code's built-in PBE atom)."}, "check_against_measurements": "This reaction counts as unchecked, as the check had too few cases like it. On 30 measured transition metals' bond enthalpies (nearly all to F, Cl or methyl, and none of them to Zr or Hf), ωB97M-V is off by a mean of 18 kJ/mol (4.8%), and passes the marks that were set beforehand.", "check_of_the_search": "Of 139 random reactions that were searched again, with 2.5 times the effort and other random starts, 0 of 263 species and 2 of 32 saddles came out over 4 kJ/mol lower. The largest fall in a barrier was 41 kJ/mol (13%). The reaction enthalpies moved by a mean of 0.1 kJ/mol (0.04%). That leaves out 1 whose repeat hadn't ended.", "doubts": ["Some of these results are doubtful; see the notes after them."], "products_less_reactants": {"enthalpy_at_298_K_kJ_per_mol": {"ωB97M-V": 552.1, "PBE0-D3(BJ)": 500.1, "r²SCAN-D4": 484.5, "ωB97M(2)": 537.5}, "agreement": "The 4 values agree on its sign. They span 68 kJ/mol, or 12% of ωB97M-V's.", "its_parts_kJ_per_mol": {"ωB97M-V electronic energy": 562.0, "spin–orbit shift": -0.1, "PBE0-D3(BJ) zero-point energy": -11.3, "heating to 298 K": 1.5}, "PBE0-D3(BJ)_entropy_at_298_K_J_per_mol_K": 229, "ωB97M-V_Gibbs_energy_at_1_bar_kJ_per_mol": {"298 K": 484, "500 K": 435, "700 K": 387}, "D3(BJ)_dispersion's_part_of_PBE0's_value_kJ_per_mol": 39.0}, "the_broken_bond_in_PBE0-D3(BJ)": {"ligand": "dmamp", "binds": "by 2 of its 2 possible donor atoms", "distances_Å": {"Y–O": 2.115, "Y–N": 2.682}, "sum_of_those_bonds'_orders": 0.92, "ligand's_intrinsic_charge_e": -0.44, "ligand's_Bader_charge_e": -0.75, "electronic_energy_to_part_the_unrelaxed_fragments_kJ_per_mol": 565, "their_relaxation_afterwards_kJ_per_mol": {"the rest": -14, "the ligand": -42}}, "ceilings_on_the_rate": {"method": "A rough ceiling, as no path was searched: the equilibrium constant, times the rate at which the two products would rejoin if every collision of hard spheres 5 Å across did so, and at most kT/h. A barrier to rejoining, a change of spin or the need to line up makes the real rate lower, perhaps by powers of ten. It's the forward rate alone, in the high-pressure limit, so a small molecule at a reactor's pressure can be far slower, and a surface far faster. The rates aren't checked against measurements, and an error of 10 kJ/mol changes one 8-fold at 300 °C. The methods share their entropies, whose error can be tenfold too, and isn't in the spread.", "200 °C": {"log10_of_the_rate_per_s": {"ωB97M-V": -39.2, "PBE0-D3(BJ)": -33.4, "r²SCAN-D4": -31.7, "ωB97M(2)": -37.5}, "spread_across_methods_in_powers_of_ten": 7.5, "in_ωB97M-V": {"set_by": "the products' parting", "ΔH_kJ_per_mol": 551, "log10_of_the_prefactor_of_exp(−ΔH/RT)_per_s": 21.6}}, "300 °C": {"log10_of_the_rate_per_s": {"ωB97M-V": -28.5, "PBE0-D3(BJ)": -23.8, "r²SCAN-D4": -22.3, "ωB97M(2)": -27.2}, "spread_across_methods_in_powers_of_ten": 6.2, "in_ωB97M-V": {"set_by": "the products' parting", "ΔH_kJ_per_mol": 550, "log10_of_the_prefactor_of_exp(−ΔH/RT)_per_s": 21.6}}, "400 °C": {"log10_of_the_rate_per_s": {"ωB97M-V": -21.0, "PBE0-D3(BJ)": -17.0, "r²SCAN-D4": -15.8, "ωB97M(2)": -19.9}, "spread_across_methods_in_powers_of_ten": 5.2, "in_ωB97M-V": {"set_by": "the products' parting", "ΔH_kJ_per_mol": 548, "log10_of_the_prefactor_of_exp(−ΔH/RT)_per_s": 21.5}}}, "species": [{"species": "Y(dmamp)3", "name": "tris(1-dimethylamino-2-methyl-2-propoxo)yttrium", "formula": "C18H42N3O3Y", "spin": "singlet", "starts_relaxed": {"by the learned potential": 32, "by DFT, until clearly higher": 3}, "in_PBE0-D3(BJ)": {"bonds_to_the_centre": [{"ligand": "dmamp", "count": 1, "binds": "by 2 of its 2 possible donor atoms", "distances_Å": {"Y–O": 2.115, "Y–N": 2.682}, "sum_of_those_bonds'_orders": 0.92, "ligand's_intrinsic_charge_e": -0.44}, {"ligand": "dmamp", "count": 1, "binds": "by 2 of its 2 possible donor atoms", "distances_Å": {"Y–O": 2.125, "Y–N": 2.606}, "sum_of_those_bonds'_orders": 0.94, "ligand's_intrinsic_charge_e": -0.41}, {"ligand": "dmamp", "count": 1, "binds": "by 2 of its 2 possible donor atoms", "distances_Å": {"Y–O": 2.139, "Y–N": 2.514}, "sum_of_those_bonds'_orders": 0.93, "ligand's_intrinsic_charge_e": -0.43}], "angles_degrees": {"N–Y–N": [91, 118, 145], "N–Y–O": [67, 71, 81, 82, 98, 99, 110, 159], "O–Y–O": [109, 111, 137]}, "centre's_charge_e": {"intrinsic": 1.29, "Bader": 2.21}, "dipole_moment_D": 2.57, "highest_filled_level_eV": -6.29, "orbital_gap_eV": 5.97, "zero_point_energy_kJ_per_mol": 1573.9, "entropy_at_298_K_J_per_mol_K": 814, "strongest_harmonic_infrared_bands_[cm⁻¹,km/mol]": [[1188, 207], [1240, 243], [2985, 202], [2995, 229], [3121, 189]], "atoms_Å": "Y 0.000 0.000 0.000; O 1.702 -1.022 -0.728; C 2.286 -2.243 -0.466; C 2.336 -3.079 -1.747; C 3.727 -2.065 0.025; C 1.409 -3.022 0.554; N 0.640 -2.161 1.455; C 1.486 -1.519 2.453; C -0.374 -2.934 2.153; H 1.333 -3.167 -2.169; H 2.728 -4.085 -1.567; H 2.972 -2.585 -2.482; H 4.293 -1.538 -0.744; H 3.781 -1.474 0.939; H 4.211 -3.026 0.213; H 2.012 -3.741 1.130; H 0.676 -3.604 -0.011; H 2.033 -2.265 3.049; H 2.212 -0.872 1.967; H 0.862 -0.908 3.105; H -1.008 -3.459 1.438; H -0.991 -2.262 2.751; H 0.073 -3.686 2.820; O -0.830 1.159 -1.576; C -1.718 0.676 -2.519; C -2.474 1.830 -3.177; C -0.962 -0.096 -3.604; C -2.761 -0.180 -1.778; N -2.183 -1.155 -0.833; C -1.967 -2.450 -1.472; C -3.094 -1.330 0.298; H -1.761 2.479 -3.687; H -2.988 2.421 -2.417; H -3.208 1.481 -3.909; H -0.348 0.606 -4.171; H -0.276 -0.824 -3.167; H -1.633 -0.607 -4.301; H -3.453 -0.689 -2.465; H -3.348 0.521 -1.182; H -1.299 -2.352 -2.322; H -1.518 -3.144 -0.760; H -2.915 -2.881 -1.822; H -4.092 -1.644 -0.039; H -2.706 -2.090 0.974; H -3.178 -0.396 0.853; O -0.723 0.660 1.902; C -0.839 1.999 2.241; C -0.362 2.226 3.678; C -2.304 2.436 2.161; C -0.055 2.874 1.218; N 1.084 2.191 0.590; C 1.525 2.932 -0.588; C 2.205 2.011 1.501; H -0.465 3.272 3.978; H 0.679 1.934 3.816; H -0.969 1.615 4.349; H -2.895 1.867 2.880; H -2.691 2.239 1.158; H -2.429 3.501 2.375; H -0.731 3.123 0.398; H 0.275 3.820 1.676; H 2.351 2.398 -1.059; H 0.703 2.993 -1.299; H 1.867 3.942 -0.320; H 1.907 1.394 2.344; H 2.570 2.975 1.882; H 3.019 1.512 0.973"}}, {"species": "Y(dmamp)2", "name": "bis(1-dimethylamino-2-methyl-2-propoxo)yttrium", "formula": "C12H28N2O2Y", "spin": "doublet", "⟨S²⟩_in_ωB97M-V": 0.75, "starts_relaxed": {"by the learned potential": 32, "by DFT, until clearly higher": 3}, "in_PBE0-D3(BJ)": {"bonds_to_the_centre": [{"ligand": "dmamp", "count": 2, "binds": "by 2 of its 2 possible donor atoms", "distances_Å": {"Y–O": 2.071, "Y–N": 2.507}, "sum_of_those_bonds'_orders": 1.08, "ligand's_intrinsic_charge_e": -0.39}], "angles_degrees": {"N–Y–N": [145], "N–Y–O": [71, 90], "O–Y–O": [114]}, "centre's_charge_e": {"intrinsic": 0.77, "Bader": 1.47}, "centre's_intrinsic_spin_population": 0.89, "dipole_moment_D": 3.55, "highest_filled_level_eV": -2.79, "orbital_gap_eV": 2.26, "zero_point_energy_kJ_per_mol": 1048.6, "entropy_at_298_K_J_per_mol_K": 632, "strongest_harmonic_infrared_bands_[cm⁻¹,km/mol]": [[1026, 123], [1189, 148], [1495, 126], [2995, 118], [3004, 270]], "atoms_Å": "Y 0.000 0.000 0.000; O 0.394 0.949 -1.798; C 1.538 1.649 -2.163; C 2.098 1.105 -3.478; C 1.199 3.125 -2.372; C 2.556 1.574 -0.996; N 2.475 0.337 -0.206; C 3.034 -0.819 -0.902; C 3.157 0.521 1.074; H 2.995 1.649 -3.784; H 1.343 1.222 -4.256; H 2.342 0.046 -3.416; H 0.728 3.531 -1.475; H 2.089 3.720 -2.596; H 0.500 3.226 -3.204; H 2.325 2.384 -0.301; H 3.586 1.731 -1.350; H 2.431 -1.065 -1.774; H 3.025 -1.681 -0.235; H 4.067 -0.629 -1.225; H 2.680 1.330 1.625; H 4.222 0.747 0.933; H 3.072 -0.392 1.665; O -0.031 1.259 1.644; C -0.885 2.329 1.887; C -0.090 3.634 1.902; C -1.559 2.174 3.250; C -1.901 2.424 0.719; N -2.235 1.132 0.104; C -2.851 1.349 -1.203; C -3.117 0.320 0.938; H 0.624 3.619 2.727; H 0.465 3.745 0.968; H -0.739 4.506 2.024; H -0.788 2.148 4.021; H -2.128 1.249 3.326; H -2.229 3.010 3.461; H -1.440 3.017 -0.075; H -2.819 2.947 1.026; H -2.154 1.881 -1.848; H -3.786 1.919 -1.118; H -3.075 0.385 -1.663; H -2.605 0.014 1.848; H -4.028 0.871 1.209; H -3.398 -0.583 0.394"}}, {"species": "dmamp", "name": "1-dimethylamino-2-methyl-2-propoxyl radical", "formula": "C6H14NO", "smiles": "CN(C)CC(C)(C)[O]", "spin": "doublet", "⟨S²⟩_in_ωB97M-V": 0.758}], "notes_on_the_results": {"doubts": ["Without the double hybrid the functionals' values of the reaction energy still span 68 kJ/mol, and no CCSD(T) decides between them."]}, "run_times": ["search over shapes, conformers and spins, with the learned potential OrbMol-v2, 3 runs (22 to 67 atoms): 70 to 549 s each on 4 vCPUs (AMD EPYC, Intel Xeon).", "PBE0-D3(BJ) relaxations and vibrations, in the DFT code (67 atoms): 133 s on one H200.", "single points in four functionals, with PBE0's charges and bond orders, in the DFT code (67 atoms): 44 s on one H200.", "PBE0-D3(BJ) relaxations and vibrations, in the DFT code (45 atoms): 7,329 s on 16 vCPUs (AMD EPYC).", "single points in four functionals, with PBE0's charges and bond orders, in the DFT code (45 atoms): 768 s on 16 vCPUs (AMD EPYC).", "PBE0-D3(BJ) relaxations and vibrations, in the DFT code (22 atoms): 129 s on 8 vCPUs (AMD EPYC).", "single points in four functionals, with PBE0's charges and bond orders, in the DFT code (22 atoms): 93 s on 8 vCPUs (AMD EPYC).", "PBE0 single points without and with spin–orbit coupling, in the DFT code (67 atoms): 114 s on 32 vCPUs (Intel Xeon).", "PBE0 single points without and with spin–orbit coupling, in the DFT code (45 atoms): 576 s on 16 vCPUs (AMD EPYC).", "PBE0 single points without and with spin–orbit coupling, in the DFT code (22 atoms): 184 s on 8 vCPUs (Intel Xeon).", "PBE0-D3(BJ) single points of the two unrelaxed fragments, in the DFT code (45 atoms): 51 s on 16 vCPUs (AMD EPYC)."]}